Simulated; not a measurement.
{"material": "amorphous Hf₄₆Al₃₈Si₁₆ oxide", "nominal_atomic_percent": {"Al": 13.52, "Hf": 16.37, "O": 64.41, "Si": 5.69}, "how_its_cells_were_made": "The learned potential PET-MAD-S 1.6 cooled 6 melts of about 103 atoms (starting temperature 3700 to 4300 K) at 81 to 95 K/ps, with its pressure corrected to DFT's, to 45% of their starting temperature, and then to 300 K in a few ps. VASP, in r²SCAN+rVV10 without spin, then relaxed each glass's atoms and volume at 0 K. Springs kept the hot anions from pairing. So fast a quench leaves more disorder than a real glass has, and the composition may really crystallise or unmix.", "cell": "Number 5 of 6. One cell's values scatter about the glass's.", "atoms_in_the_cell": {"Al": 14, "Hf": 17, "O": 65, "Si": 5}, "structure": {"method": "A learned potential's quench, last relaxed in r²SCAN+rVV10 by our DFT code.", "cubic_cell_side_angstrom": 10.579, "positions_angstrom": {"Al": [[3.18, 8.76, 6.74], [10.53, 7.37, 2.25], [9.22, 4.22, 6.73], [3.51, 3.96, 2.15], [1.82, 9.6, 3.53], [5.76, 3.75, 5.91], [0.75, 10.2, 8.22], [6.23, 2.32, 0.86], [9.0, 6.74, 4.69], [10.55, 6.21, 10.4], [2.59, 6.85, 1.18], [8.84, 3.56, 0.62], [1.48, 1.47, 1.45], [6.68, 3.49, 8.83]], "Hf": [[3.79, 2.55, 9.62], [8.36, 9.18, 6.92], [7.68, 8.41, 0.34], [0.56, 3.03, 9.11], [0.19, 1.76, 5.87], [2.64, 3.81, 5.1], [5.7, 5.62, 0.38], [0.42, 4.48, 2.9], [3.42, 5.51, 7.81], [4.3, 9.93, 1.17], [9.4, 10.11, 3.71], [5.04, 1.09, 3.78], [3.19, 6.91, 4.45], [7.47, 1.47, 5.85], [5.8, 7.69, 7.5], [6.54, 8.68, 3.77], [5.76, 10.57, 8.94]], "O": [[4.18, 4.12, 6.47], [7.9, 1.84, 1.34], [6.32, 5.13, 5.12], [7.22, 0.32, 7.43], [2.43, 4.01, 8.83], [7.04, 0.19, 4.23], [8.96, 2.79, 5.73], [2.51, 0.17, 2.22], [7.57, 6.74, 3.62], [10.21, 4.46, 10.33], [2.46, 8.72, 5.04], [1.85, 1.92, 10.3], [3.73, 5.53, 1.07], [6.18, 1.91, 9.65], [9.88, 6.56, 8.81], [0.96, 6.03, 1.56], [0.73, 3.36, 4.57], [9.31, 3.98, 2.22], [2.54, 7.86, 2.68], [3.39, 8.29, 0.17], [2.27, 10.29, 7.18], [6.67, 2.93, 7.14], [1.37, 9.54, 9.69], [10.11, 9.16, 7.62], [10.34, 0.91, 1.72], [9.51, 7.35, 0.82], [1.64, 6.82, 10.12], [7.06, 8.89, 8.73], [7.14, 3.95, 0.09], [3.81, 2.84, 3.65], [4.55, 3.19, 0.83], [6.16, 7.35, 1.24], [8.05, 9.18, 2.4], [4.62, 9.34, 7.75], [0.28, 1.27, 7.92], [4.19, 7.21, 6.31], [8.75, 10.15, 10.51], [6.1, 2.48, 4.75], [2.26, 2.1, 6.21], [9.26, 5.63, 5.88], [4.1, 0.39, 5.44], [5.38, 1.12, 1.85], [8.15, 4.57, 8.21], [4.8, 6.59, 8.87], [2.29, 5.64, 5.94], [2.73, 5.11, 3.46], [4.02, 0.52, 10.16], [6.04, 9.73, 0.2], [7.42, 6.48, 9.84], [8.98, 8.51, 4.93], [0.72, 0.35, 4.37], [5.96, 4.84, 2.38], [0.18, 3.65, 7.28], [7.77, 7.06, 7.3], [1.79, 3.19, 1.95], [5.09, 6.96, 3.76], [10.34, 6.35, 3.64], [5.05, 4.2, 9.02], [6.5, 8.63, 5.77], [0.25, 8.96, 2.88], [2.47, 7.72, 8.02], [9.18, 0.32, 5.68], [4.88, 9.6, 3.15], [4.24, 1.51, 7.85], [9.49, 2.16, 10.14]], "Si": [[3.28, 0.93, 6.7], [6.24, 5.77, 3.65], [2.24, 8.22, 9.55], [8.37, 6.19, 8.54], [9.09, 0.95, 0.62]]}}, "density": {"method": "The volume that VASP's r²SCAN+rVV10 gave after the learned potential's quench.", "known_error": "It was 4% from the measured density (root mean square) in 45 oxide glasses and dense films.", "g_per_cm3": 6.44}, "thermal_conductivity": {"method": "Calculated by the harmonic theory of Allen and Feldman, in r²SCAN+rVV10 without spin, by our plane-wave PAW DFT code. That relaxed the cell's atoms again at its volume, to 0.003 eV/Å, and found its force constants by perturbation theory, at 500 eV and Γ. They were interpolated to 4×4×4 wavevectors, with the long-ranged forces of the Born charges. A mode's diffusivity sums its couplings to the others by the heat flux, and we gave that sum's delta function a Gaussian's standard deviation of 1.3 meV, which is four spacings of the lower half of the modes. The modes have Bose–Einstein statistics, and the structure is frozen at every temperature. Anharmonicity, the long free paths of sound waves, any electrons' heat and a film's interfaces are left out.", "known_error": "It usually reads low, and it failed its check on films. For about 55 bulk oxide glasses at room temperature, it gave a median 0.8 of the measured value, and 0.65 to 1.1 for eight in ten. About a quarter of those were measured as diffusivities, which we multiplied by our own heat capacities. For 19 oxide and nitride films the median was 0.8 too, but that range was 0.5 to 1.6, and it predicted the changes between one laboratory's films no better than assuming none. In–Zn and In–Ga–Zn oxides read 0.45 to 0.75, and no oxide of Hf or Zr could be checked. Other temperatures are nearly unchecked, and the cold values can be much lower still, as Si₃N₄'s was at 100 K.", "at_300_k_w_per_m_k": 0.805, "along_x_y_and_z_at_300_k_w_per_m_k": [0.76, 0.841, 0.814], "by_temperature_w_per_m_k": {"100 K": 0.35, "150 K": 0.511, "200 K": 0.639, "250 K": 0.734, "300 K": 0.805, "400 K": 0.896, "500 K": 0.948, "600 K": 0.98}}, "dielectric_response": {"method": "Perturbation theory in r²SCAN+rVV10 by our DFT code, on a shifted 2×2×2 mesh, with the ions' part from the harmonic modes at Γ. One soft mode can dominate that part in a cell.", "known_error": "These weren't themselves checked against measurements. In 356 oxide cells both constants were a median 2% above those of a method in VASP, whose static constant erred by about 25% against measured oxides. That one was 1.6 to 1.8 times too high for five of nine films with much La or Zr, and only 0.4 to 0.6 of the four highest measured constants, those of Nb₂O₅, SrTa₂O₆, LaLuO₃ and a bismuth borate.", "electronic_dielectric_constant": 3.53, "static_dielectric_constant": 12.7, "mean_born_charges_e": {"Al": 2.96, "Hf": 4.7, "O": -2.12, "Si": 3.34}}, "run_times": ["r²SCAN+rVV10 relaxation, perturbation theory with a field and Allen–Feldman sums in our DFT code (101 atoms): 651 s on 16 vCPUs (AMD EPYC)."]}